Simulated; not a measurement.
{"formula": "Sc2CuAl", "space_group": "P4/mmm", "property": "surface energy and work function", "of": {"face": "(0 0 1)", "terminations": ["Cu, with Sc at 1.60 Å beneath it as cut", "Sc, with Al at 1.86 Å beneath it as cut"]}, "method": {"name": "r²SCAN on a slab", "program": "dft", "known_error": "In our r²SCAN tests, work functions were 0.2 eV too low on average and up to 0.7 (37 faces of 16 crystals), and five elements' mean surface energies within 21% of measurement; compounds' are untested."}, "notes": ["The surface stress is rough: in our test on one face of a metal, it went from 0.8 to 1.9 N/m with the mesh and the thickness.", "The cut breaks 37.9 Sc–Cu (2.80 Å) and 9.5 Sc–Sc (3.20 Å) bonds per nm², for the two new faces together.", "The slab's two sides differ, so its energy and stress are their means, and any pair of numbers is in the order of the terminations.", "The slab is bare and stoichiometric. A learned potential (PET-OMat) chose its cut and starting positions, from which r²SCAN relaxed it, with its middle held. A reconstruction may have been missed, and no other thickness was tried."], "caution": "The crystal's structure or ground state is in some doubt; see the notes after the results.", "values": {"mean_surface_energy_J_per_m2": 1.81, "work_function_eV": [4.54, 3.47], "mean_tensile_surface_stress_averaged_over_directions_N_per_m": 1.9, "outer_atoms_move_out_from_slab_middle_A": [{"Cu": -0.07}, {"Sc": -0.05}]}, "structure": {"cell": {"a": 3.247, "c": 6.915}, "sites": [["Sc", "2g", 0, 0, 0.2313], ["Cu", "1c", 0.5, 0.5, 0], ["Al", "1d", 0.5, 0.5, 0.5]], "relaxed_in": "r²SCAN", "starting_structure": "a calculated one from the Alexandria database", "slab": {"atoms": 8, "thickness_A": 13.8, "surface_cell": {"a": 3.25, "b": 3.25, "gamma": 90.0}}}, "ground_state": {"method": "r²SCAN", "program": "dft", "energy_above_hull_meV_per_atom": 13, "magnetic_order": "none"}, "notes_on_the_results": {"notes": ["Another cut of this face gives 1.73 J/m², as the mean of its two sides.", "The remaining notes are on the crystal's structure and ground state.", "Learned potentials relaxed some other structures of this formula and put them higher, and DFT didn't calculate them, so one may still be lower."]}, "run_times": {"this_property": ["The learned potential PET-OMat, first guess at the structure, which DFT may not use (4 atoms): 10 s on 4 vCPUs (AMD EPYC).", "The learned potential PET-OMat, screening and relaxations of candidate slabs, 3 runs (at most 112 atoms): from 28 s (1 face) to 2.4 min (14 faces) on 16 vCPUs, summing to 3.5 min.", "r²SCAN relaxation in a fixed cell, 3 runs (cell with vacuum): from 40 s (28 atoms, 48 k-points, 5 steps) to 64 s (40 atoms, 36 k-points, 5 steps) on 16 vCPUs (AMD EPYC), summing to 2.4 min.", "r²SCAN relaxation in a fixed cell, 2 runs (8 atoms, 144 k-points, cell with vacuum, 4 steps): 18 to 19 s each on 4 vCPUs (AMD EPYC).", "r²SCAN single point, 3 runs (cell with vacuum): from 21 s (28 atoms, 96 k-points) to 93 s (40 atoms, 68 k-points) on 16 vCPUs (AMD EPYC), summing to 3.0 min.", "r²SCAN single point, 6 runs: from 10 s (4 atoms, 2,890 k-points) to 32 s (4 atoms, 2,784 k-points) on 4 vCPUs, summing to 2.0 min.", "Together these used 2.5 vCPU-hours.", "These runs were for 5 cuts of its faces together."]}}